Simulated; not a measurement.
{"formula": "CuNpO2(TeO3)2", "space_group": "P-1", "property": "magnetic ground state among collinear orders", "method": {"name": "r²SCAN+U+rVV10 (U = 3 eV on Cu)", "program": "dft", "known_error": "It can choose the wrong order, or give one to a crystal that really has none, and on three antiferromagnets of divalent Cu in our tests, r²SCAN with a U made the strongest coupling 1.3 to 1.9 times the measured one."}, "notes": ["The moments are spins alone, and a site's is that within a sphere whose radius is about 0.4 of its atom's shortest bond.", "A label such as O3 counts that element's sites, in the structure's order.", "The values with spin–orbit coupling rest on a further run, with no atom moved and the spins started along c. All the others leave it out. A small change in an actinide's spin doesn't show that the coupling matters little.", "A partly filled 5f shell has several states in r²SCAN, and a calculation can end in one that is up to 0.1 eV per atom above the lowest, with another gap and another ranking of the magnetic orders.", "The moments on neptunium are the spins alone, without the orbital moment, which opposes the spin and is usually as large or larger. The real moments on neptunium, and their order, may be quite different, or they may vanish.", "r²SCAN puts the filled 5f levels of neptunium too high and the empty ones too low, so the real gap may be much wider than r²SCAN's, as it was by 1.5 to 2 eV in our tests of three dioxides.", "With spin–orbit coupling a gap in r²SCAN+U+rVV10 is usually too narrow, so it needn't be nearer the real one than the gap without."], "caution": "Some of these results are doubtful; see the notes after them.", "values": {"magnetic_order": "antiferromagnetic", "kind_of_order_is_decided_in_this_method": true, "net_moment_μB_per_formula_unit": 0.0, "site_moments_μB": {"Cu": [0.69, -0.69], "Np": [0.95, -0.95], "O3": [0.05, -0.05]}, "with_spin_orbit": {"sizes_of_spin_moments_μB": {"Cu": 0.69, "Np": 0.9}}, "without_it_on_the_same_k_points": {"sizes_of_spin_moments_μB": {"Cu": 0.69, "Np": 0.95}}, "list_of_orders": [{"order": "the ground state's order (spins opposed in none of the Cu–Np pairs at 3.53 Å, none of the Cu–Cu pairs at 4.92 Å and all at 5.26 Å)", "energy_meV_per_magnetic_atom": -0.8}, {"order": "spins opposed in none of the Cu–Np pairs at 3.53 Å, all of the Cu–Cu pairs at 4.92 Å and all at 5.26 Å", "energy_meV_per_magnetic_atom": -0.6}, {"order": "spins opposed in none of the Cu–Np pairs at 3.53 Å, all of the Cu–Cu pairs at 4.92 Å and none at 5.26 Å", "energy_meV_per_magnetic_atom": -0.3}, {"order": "parallel spins", "energy_meV_per_magnetic_atom": 0}, {"order": "Cu opposed to Np (spins opposed in all of the Cu–Np pairs at 3.53 Å, none of the Cu–Cu pairs at 4.92 Å and none at 5.26 Å)", "energy_meV_per_magnetic_atom": 19.8}]}, "structure": {"cell": {"a": 4.918, "b": 5.262, "c": 7.065, "alpha": 79.18, "beta": 82.58, "gamma": 83.36}, "sites": [["Cu", "1a", 0, 0, 0], ["Np", "1b", 0, 0, 0.5], ["Te", "2i", 0.4841, 0.5329, 0.2406], ["O", "2i", 0.1357, 0.064, 0.7229], ["O", "2i", 0.2075, 0.3032, 0.302], ["O", "2i", 0.315, 0.7494, 0.0368], ["O", "2i", 0.3448, 0.7249, 0.4447]], "relaxed_in": "r²SCAN+U+rVV10 (U = 3 eV on Cu)", "starting_structure": "a calculated one from the Alexandria database"}, "ground_state": {"method": "r²SCAN+U+rVV10", "program": "dft", "energy_above_hull_meV_per_atom": 50}, "notes_on_the_results": {"notes": ["By their coarse meshes of k-points, the list's energies can be several meV off.", "Spins are parallel out to 4.92 Å, and opposed in all of the Cu–Cu pairs at 5.26 Å and in all of the Np–Np pairs at 5.26 Å. The spins form alternating (010) layers, 5.1 Å apart.", "This is the lowest state found from 19 collinear starts. The list's distances and energies, per Cu or Np atom, are from rougher runs with fewer k-points, on the structure relaxed from parallel spins. With the full k-points, and relaxed only where that promised a gain, this state lies 0.8 meV per Cu or Np atom below parallel spins. Relaxing this order promised next to no gain, so its structure is the one to which the parallel start relaxed. The list leaves out further states, from +11.3 up.", "The electrons with a U may settle in several states, and this is the lowest that a search found in this cell."]}}